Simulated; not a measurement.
{"formula": "MnMoO4", "space_group": "C2/m", "property": "refractive index and optical absorption", "method": {"name": "r²SCAN+U by independent particles, moved to HSE06's gap, without excitons, local fields, phonons or spin–orbit coupling", "program": "dft", "known_error": "We have no test on magnets, and in our tests on 54 other crystals with direct gaps over 1.2 eV, it missed the refractive index measured below the gap by 3% on average."}, "notes": ["In a magnet one shift for all transitions is crude, and those within an ion's own shell, which colour many such crystals, are missing.", "The onsets share the error of HSE06's gap. In our tests on 44 magnetic insulators of 3d metals, HSE06 missed the measured gap, mostly an edge of absorption, by 0.7 eV on average, and was usually too wide.", "The remaining notes are on the crystal's structure and ground state.", "A real form can lie above another if it is made at high pressure or temperature. DFT can also misrank two forms, as r²SCAN puts rutile above anatase, and hcp Co above bcc.", "In our tests on oxides of divalent Mn or Ni, the gap in r²SCAN with a U was mostly too narrow, by up to 1.8 eV.", "r²SCAN+U can choose the wrong magnetic order, or give one to a crystal that really has none."], "structure": {"cell": {"a": 10.531, "b": 9.528, "c": 7.174, "beta": 106.48}, "sites": [["Mn", "4g", 0, 0.1835, 0], ["Mn", "4i", 0.2058, 0, 0.3628], ["Mo", "4h", 0, 0.2501, 0.5], ["Mo", "4i", 0.2696, 0, 0.9057], ["O", "4i", 0.1424, 0, 0.0367], ["O", "4i", 0.1995, 0, 0.652], ["O", "8j", 0.0419, 0.1531, 0.3094], ["O", "8j", 0.1361, 0.348, 0.03], ["O", "8j", 0.1378, 0.3539, 0.6073]], "relaxed_in": "r²SCAN+U (U = 1.7 eV on Mn and 2.7 eV on Mo)", "starting_structure": "a measured one from the Crystallography Open Database"}, "values": {"refractive_index_at_long_wavelengths": 2.06, "electronic_permittivity": 4.22, "refractive_index_at_589_nm": 2.13, "refractive_index_at_589_nm_by_polarisation": {"along b": 2.11, "at 45° from a": 2.12, "at 29° from c": 2.16}, "birefringence_at_long_wavelengths": 0.027, "birefringence_at_589_nm": 0.045, "abbe_number": 19, "onset_of_direct_absorption_at_1_per_μm_eV": 3.67, "onset_above_band_gap_eV": 0.13, "onset_of_direct_absorption_at_10_per_μm_eV": 3.84, "direct_absorption_at_589_nm_per_μm": 0, "efficiency_of_an_ideal_solar_cell_0.5_μm_thick_by_direct_absorption_percent": 0.7}, "measured": ["Measured: refractive index 2.11 (mean index, strongly birefringent)."], "ground_state": {"method": "r²SCAN+U", "program": "dft", "energy_above_hull_meV_per_atom": 17, "magnetic_order": "antiferromagnetic"}, "notes_on_the_results": {"notes": ["Every transition is moved up by 0.89 eV, which makes the least direct gap 3.56 eV, as in HSE06. That is also its band gap, to within 0.02 eV.", "The transition across r²SCAN+U's least direct gap is forbidden or nearly so: its Kane energy 2|p|²/m is under 0.01 eV. The first transition at that point whose mean Kane energy is 1 eV or more lies 1.97 eV higher.", "Some polarisation reaches 1 per μm at 3.64 eV, and at 3.86 eV all of them do, a spread of 0.22 eV. The first polarisation lies along b and the last at 42° from a, 90° apart.", "Up to 11 eV, the mean ε₂, smoothed, has peaks of 2.5 at 4.2 eV, 6.6 at 6.1 eV and 4.1 at 9.5 eV.", "The remaining notes are on the crystal's structure and ground state.", "The crystal lies 17 meV per atom above another structure of this formula, one from the Materials Project in space group P2/c."]}, "run_times": {"this_property": ["HSE06 single point with band energies (48 atoms, 12 k-points, bands at 4 k-points, spin-polarised): 94 s on 32 vCPUs (Intel Xeon).", "r²SCAN+U single point with independent-particle optics, 2 runs (48 atoms, 72 k-points, spin-polarised): 1.8 min (1 k-point for the optics, 156 empty bands) and 35 min (226 empty bands) on 16 vCPUs (AMD EPYC).", "Together these used 11 vCPU-hours."]}}